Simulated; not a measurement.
{"formula": "YScO2S", "space_group": "P4mm", "property": "elastic stiffness", "method": {"name": "r²SCAN, from the stresses under strains of about 1% with the atoms relaxed, at 0 K", "program": "dft", "known_error": "In our tests of r²SCAN on semiconductors and insulators without moments, the bulk modulus was typically 6% from the measured one (167 crystals), and the shear modulus 4%, mostly too high (57)."}, "notes": ["The constants are the independent ones, in Voigt's notation, with x along a and y in the plane of a and b.", "The first three moduli are a polycrystal's, as Hill's means of Reuss's and Voigt's bounds, and they give the sound speeds and the Debye temperature. The hydrostatic bulk modulus is a single crystal's, in the limit of zero pressure. The minimum conductivity is Cahill's estimate of what vibrations alone would carry in the same solid fully disordered, at high temperature, and isn't the crystal's.", "An elastically stable crystal can still have unstable vibrations.", "The remaining notes are on the crystal's structure and ground state.", "The gap in r²SCAN is typically 20 to 30% too narrow, by our tests."], "caution": "Some of these results are doubtful; see the notes after them.", "values": {"bulk_modulus_GPa": 107, "shear_modulus_GPa": 38.7, "young_modulus_GPa": 104, "poisson_ratio": 0.34, "elastically_stable": true, "elastic_constants_GPa": {"C11": 204, "C12": 63.8, "C13": 69.7, "C33": 156, "C44": 16.7, "C66": 83.3}, "density_g_per_cm3": 3.86, "hydrostatic_bulk_modulus_GPa": 106, "bulk_modulus_bounds_GPa": [106, 108], "shear_modulus_bounds_GPa": [30.1, 47.4], "universal_anisotropy_index": 2.9, "bulk_over_shear_modulus": 2.77, "young_moduli_along_x_y_z_GPa": [167, 167, 119], "linear_compressibilities_along_x_y_z_per_TPa": [2.68, 2.68, 4.03], "longitudinal_sound_speed_km_per_s": 6.41, "transverse_sound_speed_km_per_s": 3.17, "mean_sound_speed_km_per_s": 3.56, "debye_temperature_K": 412, "minimum_lattice_thermal_conductivity_W_per_m_K": 1.1}, "structure": {"cell": {"a": 3.82, "c": 5.832}, "sites": [["Y", "1a", 0, 0, 0], ["Sc", "1b", 0.5, 0.5, 0.3408], ["O", "2c", 0.5, 0, 0.2156], ["S", "1b", 0.5, 0.5, 0.7695]], "relaxed_in": "r²SCAN", "starting_structure": "a calculated one from the Open Quantum Materials Database"}, "ground_state": {"method": "r²SCAN", "program": "dft", "energy_above_hull_meV_per_atom": 38, "magnetic_order": "none"}, "notes_on_the_results": {"notes": ["The crystal is so anisotropic that its polycrystal's shear modulus, and what follows from that, is only a rough guide."]}, "run_times": {"this_property": ["r²SCAN relaxation in a fixed cell for the elastic constants, 5 runs (5 atoms, 216 k-points): from 5 s (1 step) to 22 s (5 steps) on 4 vCPUs (AMD EPYC), summing to 76 s."]}}